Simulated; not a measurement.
{"formula": "Li3LaSm2Se6", "space_group": "C2/m", "property": "relaxed structure and formation energy", "method": {"name": "r²SCAN", "program": "our DFT code", "known_error": "On compounds of trivalent lanthanides with 4f in the core in our tests, it missed measured volumes by 1.5% and five formation enthalpies by 0.1 eV per atom on average. Its competing phases and elements may have used any of our builds. Put on one zero, their energies agreed within 0.13 meV per atom in nine of ten, but about one magnetic run in fifty ended in another state."}, "notes": ["A learned potential took the relaxation's first steps, and DFT finished it. No distortion of lower symmetry was looked for, except any that an order of spins or orbitals brings, so the crystal may be unstable against one.", "The hull is built from a list of measured and predicted phases of these elements, in the same method. Most of those were relaxed by a learned potential and then loosely by DFT, which in a few left the potential's cell as it was.", "A label such as Li1 counts that element's sites, in the structure's order.", "The formation energy is relative to bcc Li, double hcp La, rhombohedral Sm and trigonal Se.", "Our list of phases has no other structure of this formula, so none was compared.", "Sm is calculated as trivalent, with its 4f electrons held in the core, so their moment and levels are left out. Its PAW file is pslibrary's, regenerated with an added f projector that was set by agreement with VASP.", "Holding 4f in the core leaves false steps in formation energy from one lanthanide to the next. The energy above the hull mostly cancels these steps. A frozen 4f shell overstates the lanthanides' contraction. In our r²SCAN tests against measured cells, insulators' volumes were typically 2% too large with Pr or Nd and 1 to 2% too small with Dy to Tm, against 0.5% too large with Y, La or Lu. Sm's empty 4f level may really lie below the conduction band, and narrow the gap.", "The gap in r²SCAN is typically 20 to 30% too narrow, by our tests."], "values": {"formation_energy_eV_per_atom": -1.95, "energy_above_hull_meV_per_atom": 12, "band_gap_eV": 1.93, "gap_is_direct": false, "least_direct_gap_eV": 2.38, "density_g_per_cm3": 5.2, "volume_Å3_per_atom": 24.87, "magnetic_order_without_4f_moments": "none", "dimensions_of_bonding": 3, "is_polar": false, "nearest_neighbours_Å": {"Li–Se": 2.81, "Sm–Se": 2.92, "La–Se": 2.99}, "neighbours": {"Li1": "6 Se (2 at 2.84 and 4 at 2.93 Å) [LiSe₆ octahedron, angles 86 to 94°]", "Li2": "6 Se (2 at 2.81, 2 at 2.92 and 2 at 2.96 Å) [LiSe₆ octahedron, angles 86 to 94°]", "La": "6 Se at 2.99 Å [LaSe₆ octahedron]", "Sm": "6 Se at 2.92 Å [SmSe₆ octahedron]", "Se1": "3 Li (1 at 2.84 and 2 at 2.96 Å), 2 Sm at 2.92 Å and 1 La at 2.99 Å", "Se2": "3 Li (1 at 2.81, 1 at 2.92 and 1 at 2.93 Å), 2 Sm at 2.92 Å and 1 La at 2.99 Å"}, "lowest_mixture_of_other_formulas": [{"formula": "LiSmSe2", "space_group": "R-3m", "share_of_atoms": 0.667, "formation_energy_eV_per_atom": -1.942, "structure_is_by_analogy": true}, {"formula": "La2Se3", "space_group": "Pnma", "share_of_atoms": 0.208, "formation_energy_eV_per_atom": -2.348, "structure_is_by_analogy": true}, {"formula": "Li2Se", "space_group": "Fm-3m", "share_of_atoms": 0.125, "formation_energy_eV_per_atom": -1.429, "structure_is_from": "the Materials Project"}], "energy_above_that_mixture_meV_per_atom": 12}, "structure": {"cell": {"a": 7.266, "b": 12.598, "c": 6.952, "beta": 110.28}, "sites": [["Li", "2a", 0, 0, 0], ["Li", "4g", 0, 0.3285, 0], ["La", "2d", 0, 0.5, 0.5], ["Sm", "4h", 0, 0.1663, 0.5], ["Se", "4i", 0.2444, 0, 0.7577], ["Se", "8j", 0.2447, 0.1706, 0.244]], "relaxed_in": "r²SCAN", "before_relaxation": {"source": "a calculated one from the Alexandria database", "space_group": "C2/m", "cell": {"a": 7.285, "b": 12.625, "c": 6.948, "beta": 110.38}, "sites": [["Li", "2a", 0, 0, 0], ["Li", "4g", 0, 0.3296, 0], ["La", "2d", 0, 0.5, 0.5], ["Sm", "4h", 0, 0.1664, 0.5], ["Se", "4i", 0.2461, 0, 0.7594], ["Se", "8j", 0.2444, 0.1701, 0.2423]]}}, "notes_on_the_results": {"notes": ["Through its 6 Se, each Li shares edges with 6 Li, 2 La and 4 Sm, and corners with 2 La and 4 Sm. Through its 6 Se, La shares edges with 6 Li and 6 Sm, and corners with 6 Li. Through its 6 Se, Sm shares edges with 6 Li, 3 La and 3 Sm, and corners with 6 Li.", "No moments survive from a start with parallel spins.", "The band gap is indirect, from Γ to the zone-boundary point k = (0, 1, 0). The least direct gap lies at a point near k = (0.47, 0.54, −0.5). Here k is in the reciprocal axes of the conventional cell."]}, "run_times": {"relaxation_and_ground_state": ["The learned potential PET-OMat, first guess at the structure, which DFT may not use (12 atoms): 8 s on 4 vCPUs (Intel Xeon).", "Our DFT code, r²SCAN single point, 2 runs (12 atoms): 28 s (36 k-points, spin-polarised) and 31 s (135 k-points) on 4 vCPUs (Intel Xeon).", "Our DFT code, r²SCAN relaxation (12 atoms, 36 k-points, 5 steps): 28 s on 4 vCPUs (Intel Xeon).", "Our DFT code, r²SCAN single point with band energies (12 atoms, 36 k-points, bands at 79 k-points): 14 s on 16 vCPUs (Intel Xeon).", "Our DFT code, r²SCAN single point with band energies, 4 runs (12 atoms, 36 k-points): from 19 s (bands at 8 k-points) to 32 s (bands at 47 k-points) on 4 vCPUs (Intel Xeon), summing to 99 s.", "Together these used 17 vCPU-minutes."]}}